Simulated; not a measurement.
{"formula": "SrCaN2", "space_group": "C2/m", "property": "effective masses", "method": {"name": "r²SCAN without spin–orbit coupling or phonons, as the bare bands' conductivity masses, averaged over each edge's carriers at 300 K", "program": "The DFT code and BoltzTraP2 26.3.1", "known_error": "We have no test on magnets, whose masses depend strongly on the functional."}, "notes": ["A carrier's mass is the harmonic mean over directions.", "The distance to the next band is the least at one k-point, among the states within 0.1 eV of the edge.", "The masses are averaged over magnetic domains.", "The moments are held in their order, which a real crystal may have lost at 300 K. Another order, even of nearly the same energy, can halve or double a heavy mass.", "The remaining notes are on the crystal's structure and ground state.", "r²SCAN can choose the wrong magnetic order, or give one to a crystal that really has none."], "caution": "Some of these results are doubtful; see the notes after them.", "structure": {"cell": {"a": 13.348, "b": 3.723, "c": 6.477, "beta": 99.13}, "sites": [["Sr", "4i", 0.1387, 0, 0.3964], ["Ca", "4i", 0.3334, 0, 0.1266], ["N", "4i", 0.2593, 0, 0.7623], ["N", "4i", 0.4736, 0, 0.4119]], "relaxed_in": "r²SCAN", "starting_structure": "a calculated one, made by putting other elements into a structure from the Materials Project or the Crystallography Open Database and relaxing it with the learned potential PET-OMat"}, "values": {"electron_mass_mₑ": 2.4, "electron_masses_by_direction_mₑ": {"at 33° from the normal to the ab plane": 1.8, "at 33° from a": 2.8, "along b": 3.1}, "electron_density_of_states_mass_mₑ": 4.1, "effective_density_of_conduction_states_at_300_K_per_cm3": 2.1e+20, "distance_to_the_next_conduction_band_of_its_spin_eV": 0.44, "hole_mass_mₑ": 3.0, "hole_masses_by_direction_mₑ": {"at 18° from a": 2.0, "at 18° from the normal to the ab plane": 3.1, "along b": 5.3}, "hole_density_of_states_mass_mₑ": 4.5, "effective_density_of_valence_states_at_300_K_per_cm3": 2.4e+20, "distance_to_the_next_valence_band_of_its_spin_eV": 0.1}, "ground_state": {"method": "r²SCAN", "program": "dft", "energy_above_hull_meV_per_atom": 5, "magnetic_order": "antiferromagnetic"}, "notes_on_the_results": {"notes": ["The gap of these bands, 0.72 eV, is well under HSE06's, 1.23, so their edges may be other states than the real ones, or have other shapes.", "The magnetic cell is twice as large as the crystal's primitive cell. That folds the bands, so the next band can be the same one, brought from another wavevector.", "The remaining notes are on the crystal's structure and ground state.", "Where a spin is spread over several atoms, as here, the gap in r²SCAN was typically about half of HSE06's in our tests."]}, "run_times": {"this_property": ["r²SCAN single point with band energies, 6 runs (16 atoms, 150 k-points, spin-polarised): from 12 s (bands at 1 k-point) to 37 s (bands at 307 k-points) on 16 vCPUs (AMD EPYC), summing to 2.6 min.", "BoltzTraP2, band interpolation and Boltzmann transport (16 atoms, 14 bands, 630 irreducible k-points): 15 s on 4 vCPUs (AMD EPYC).", "Together these used 43 vCPU-minutes."]}}